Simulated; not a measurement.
{"formula": "Ba2MoO4", "space_group": "I4/mmm", "property": "phonon-limited electrical resistivity", "method": {"name": "An attempt at harmonic phonons and their coupling to each spin's electrons by linear response in PBEsol, without spin–orbit coupling", "program": "dft", "known_error": "It leaves out magnons and disorder of the spins, and in our tests it gave 0.24 to 0.79 times the measured resistivities of seven magnets that are ordered at 300 K, and Fe's current a polarisation of 21%, against 77% measured in a film (arXiv:2412.20531)."}, "notes": ["It's in PBEsol since we don't run r²SCAN's linear response on magnets.", "The remaining notes are on the crystal's structure and ground state.", "Without a U, r²SCAN can turn an insulating oxide or halide with moments into a metal.", "r²SCAN can give a metal moments that are too large, or that the real one lacks, and can choose the wrong order."], "caution": "The crystal's structure or ground state is in some doubt; see the notes after the results.", "values": {"resistivity_300K_microohm_cm": null}, "structure": {"cell": {"a": 4.027, "c": 13.547}, "sites": [["Ba", "4e", 0, 0, 0.3526], ["Mo", "2a", 0, 0, 0], ["O", "4c", 0, 0.5, 0], ["O", "4e", 0, 0, 0.1543]], "relaxed_in": "r²SCAN", "starting_structure": "a calculated one, made by putting other elements into a structure from the Materials Project or the Crystallography Open Database and relaxing it with the learned potential PET-OMat"}, "ground_state": {"method": "r²SCAN", "program": "dft", "energy_above_hull_meV_per_atom": 0, "magnetic_order": "antiferromagnetic"}, "notes_on_the_results": {"notes": ["No value is given. PBEsol loses its moments, so the response would be of another state than the ground state's. Either state may be the real one.", "The remaining notes are on the crystal's structure and ground state.", "In its magnetic order, a distortion strains the crystal by up to 1.3%, which is averaged out in the structure that is given."]}, "run_times": {"this_property": ["PBEsol single point (14 atoms, 60 k-points, spin-polarised): 14 s on 4 vCPUs (Intel Xeon).", "PBEsol single point, 2 runs (14 atoms, 525 k-points): 12 s and 14 s (spin-polarised) on 16 vCPUs (AMD EPYC).", "PBEsol relaxation (14 atoms, 200 k-points, spin-polarised, 6 steps): 19 s on 16 vCPUs (AMD EPYC).", "Together these used 13 vCPU-minutes."]}}